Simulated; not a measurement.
{"formula": "Nb2MoO8", "space_group": "P1", "property": "surface energy and band edges", "of": {"face": "(0 1 0)", "terminations": ["O, with Nb at 1.77 Å beneath it as cut", "2 O, with Mo at 1.70 Å beneath it as cut"]}, "method": {"name": "r²SCAN on a slab", "program": "dft"}, "notes": ["The cut isn't flat, but goes round some atoms.", "The cut breaks 5.1 Nb–O (2.21 Å) and 2.6 Mo–O (2.28 Å) bonds per nm², for the two new faces together.", "The slab's two sides differ, so its energy and stress are their means, and any pair of numbers is in the order of the terminations.", "The slab is bare and stoichiometric. A learned potential (PET-OMat) chose its cut.", "The remaining notes are on the crystal's structure and ground state.", "The gap in r²SCAN is typically 20 to 30% too narrow, by our tests."], "caution": "Some of these results are doubtful; see the notes after them.", "structure": {"cell": {"a": 3.855, "b": 3.982, "c": 10.274, "alpha": 89.59, "beta": 79.19, "gamma": 89.85}, "sites": [["Nb", "1a", 0, 0, 0], ["Nb", "1a", 0.3686, 0.1323, 0.2625], ["Mo", "1a", 0.2764, 0.1532, 0.6317], ["O", "1a", 0.1059, 0.0658, 0.8135], ["O", "1a", 0.238, 0.5828, 0.6315], ["O", "1a", 0.2877, 0.0742, 0.4492], ["O", "1a", 0.3681, 0.5784, 0.2603], ["O", "1a", 0.4761, 0.0607, 0.0486], ["O", "1a", 0.7226, 0.0939, 0.6315], ["O", "1a", 0.8936, 0.072, 0.2135], ["O", "1a", 0.9983, 0.5542, 0.0014]], "relaxed_in": "r²SCAN", "starting_structure": "a calculated one from the Alexandria database", "slab": {"atoms": 55, "thickness_A": 19.9, "surface_cell": {"a": 3.85, "b": 10.27, "gamma": 100.8}}}, "values": {"mean_surface_energy_J_per_m2": null, "ionisation_energy_eV": null, "electron_affinity_eV": null}, "ground_state": {"method": "r²SCAN", "program": "dft", "energy_above_hull_meV_per_atom": 14, "magnetic_order": "none"}, "notes_on_the_results": {"notes": ["As cut, the slab has an electric field inside, from a polar cut or from charge that passes between its sides, and it wasn't relaxed. Another termination of this face needn't have one. Such a field tilts a slab's levels, and makes its energy depend on its thickness. So its figures are unreliable, and none is given as a value."], "on_the_method": {"known_error": "None applies, since it gives no value."}}, "run_times": {"this_property": ["The learned potential PET-OMat, first guess at the structure, which DFT may not use (11 atoms): 11 s on 4 vCPUs (Intel Xeon).", "The learned potential PET-OMat, screening and relaxations of candidate slabs, 6 runs (at most 128 atoms): from 83 s (1 face) to 9.2 min (14 faces) on 16 vCPUs, summing to 23 min.", "r²SCAN single point, 21 runs: from 26 s (33 atoms, 36 k-points, cell with vacuum) to 7.2 min (110 atoms, 40 k-points, cell with vacuum) on 16 vCPUs (AMD EPYC), summing to 35 min.", "r²SCAN single point, 7 runs: from 10 s (11 atoms, 84 k-points) to 18 s (22 atoms, 42 k-points) on 4 vCPUs (AMD EPYC), summing to 96 s.", "r²SCAN single point with band energies, 2 runs (11 atoms, bands at 1 k-point): 9 s (50 k-points) and 10 s (60 k-points) on 4 vCPUs (AMD EPYC).", "HSE06 single point with band energies (11 atoms, 60 k-points, bands at 4 k-points): 25 s on 16 vCPUs (AMD EPYC).", "Together these used 15 vCPU-hours.", "These runs were for 8 cuts of its faces together."]}}